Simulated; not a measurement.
{"film": "amorphous Ga₂O₃", "defect": "an oxygen vacancy", "method": "Plane-wave PAW DFT in VASP 6.6.1, with the potentials In_d, Ga_d_GW, Zn, O and H, at 450 eV, in a periodic amorphous cell of about 72 metal atoms, made self-consistent at the one k-point (¼, ¼, ¼). Each run begins with a rough one in PBEsol, which in a charged cell gives a BRMIX warning, as it starts from neutral atoms. Every run is a single point at a structure that r²SCAN relaxed in our DFT code, in a cell that a learned potential had quenched. A defect's structure is a minimum from a search about one site. It needn't be the lowest there, nor its charge the stable one. The cell has one defect for about 100 O, and a uniform background cancels any charge. Its O are matched to the perfect film's by the least movement, which also names any vacant site, and a distance from the defect is from the nearest of that site and its H. r²SCAN and LAK are meta-GGAs, and HSE06 is a screened hybrid. A hyperfine coupling, as ESR or ENDOR sees it, is between the cell's one unpaired electron and a nucleus, with the atoms at rest, scalar relativity and no spin–orbit coupling. It has an isotropic (Fermi contact) part and a dipolar one, and its principal values include both. The core's polarisation is included for O, and left out for the metals. The nuclear g-factors are 5.586 for ¹H, −0.758 for ¹⁷O, 1.231 for ¹¹⁵In, 1.344 for ⁶⁹Ga and 0.350 for ⁶⁷Zn, from PySCF's table. An atom's spin is that within its own sphere, so the atoms' spins add up to less than one, and H's small sphere holds only about 37% of a neutral H atom's. The spread is the share of the atoms over which the spin lies, by the participation ratio of their spins' sizes. The pattern's standard deviation is that in field of all the ESR lines together, resolved splittings included, from the couplings of all the cell's In, Ga and H, taken as those isotopes, over all directions, at a g of 2 and in a much greater field. It isn't one line's width, and where one nucleus gives most of it, ESR may see separate lines. In, Ga and Zn count as bonded to O within 2.65, 2.35 and 2.5 Å, and to H within 2.45, 2.2 and 2.25, and H to O within 1.3.", "film's_making": "The film is modelled by 8 cubic, periodic and stoichiometric cells of 180 atoms, with no surface and no hydrogen of their own. A learned potential cooled each from a melt, at 10 K/ps from 1,900 to 700 K, at no pressure. r²SCAN relaxed the cells to zero pressure, though a cube keeps a shear stress of about 1 GPa, and aged them: it put a vacancy (neutral, and +2) or a proton at each O, or a hydride beside each metal atom, relaxed, undid that and relaxed again, and kept any form that was over 0.04 eV lower with no O–O or metal–metal bond. A wider search can still find lower ones. A sputtered or ALD film isn't made so, and its structure may differ.", "known_errors": "Such a form is almost never the stable one, and many sites have none. Of about 2,100, 99% lay over the mean of the two neighbouring charges in HSE06, and a neutral H atom by 1.7 to 3.2 eV. In eight small radicals in r²SCAN, each element's largest principal values were on average within 3% of those of PySCF with all electrons. In another, whose spin lies in a p orbital of O, r²SCAN's isotropic part there was 50% too large, and HSE06's 4%. At a Zn with spin in its d shell, the core's term that is left out can exceed the isotropic coupling. In six defects' cells in r²SCAN, four k-points moved the largest isotropic coupling by at most 3%, though in three the gap closed, so a larger cell, which wasn't tried, might not hold the electron so. LAK's and HSE06's values are at r²SCAN's structure, and would differ at their own. No second code has repeated a film.", "lab_check": "Against the largest principal values at ten nuclei, of interstitial Zn in ZnSe, H in CaF₂, muonium in MgO and the radicals ZnH, GaO and InO, HSE06's median miss was 5%, with eight within 30%, which passes our bars of 15% and three quarters. r²SCAN's was 5%, and LAK's 6%. But the only Ga and In among them, in GaO and InO, were 46 and 68% too small in HSE06, 30 and 44% in r²SCAN, and 10 and 12% in LAK. We found no measured coupling of a vacancy, or in a film.", "series": "Hyperfine couplings: oxygen vacancies in amorphous Ga₂O₃", "cell": {"name": "cell 2, site 114", "atoms_with_no_defect": "Ga72 O108", "side_Å": 12.88, "film's_density_g/cm³": 5.26}, "charge": "+1", "metals_about_the_vacant_site_in_the_perfect_film": "Ga4", "atoms_within_4_Å_of_the_defect_or_described_below,_by_their_numbers_in_this_cell,_xyz_in_Å": "the vacant site: 0.00 0.00 0.00; Ga 69: -1.71 -0.40 -0.04; Ga 34: 1.23 -1.65 -0.65; O 112: 0.83 -0.23 -1.98; Ga 15: 0.58 1.57 -1.42; Ga 30: 1.60 0.85 1.40; O 120: 0.80 2.13 0.37; O 122: 2.36 -0.49 0.30; O 141: -0.39 -2.55 -0.96; O 135: 0.76 -0.20 2.66; O 125: -2.61 0.70 1.19; O 116: -2.05 -1.95 0.93; O 76: -0.93 2.42 -1.74; O 136: -2.82 0.04 -1.49; O 110: 1.24 -2.80 1.07; Ga 31: -0.64 -3.22 0.84; Ga 50: -1.83 1.51 2.75; Ga 56: 0.09 -1.02 -3.50; Ga 63: -2.46 1.74 -2.36; O 108: -1.65 3.08 1.62; Ga 43: 1.27 -1.98 3.06; O 165: 2.57 -2.41 -1.72; O 170: 1.87 2.61 -2.34; Ga 41: -0.17 3.90 0.85; Ga 40: -4.71 -0.35 -1.86; Ga 71: -1.12 -3.71 -2.27", "electrons": "one more than O²⁻, OH⁻, H⁻ and H₂ need", "spin's_spread": {"r²SCAN": 0.025, "LAK": 0.026, "HSE06": 0.023}, "atom_with_the_most_spin_in_its_sphere": {"r²SCAN": "Ga 69", "LAK": "Ga 69", "HSE06": "Ga 69"}, "nuclei,_which_are_any_H_and_the_atoms_with_the_most_spin_or_contact_density": [{"nucleus": "⁶⁹Ga of atom 69", "neighbours": "O at 1.86, 1.88 and 1.88 Å; nearest metal Ga at 3.08 Å", "from_the_defect_Å": 1.76, "in_the_perfect_film": "O at 1.83, 1.84, 1.84 and 1.85 Å; nearest metal Ga at 3.05 Å", "moved_from_there_Å": 0.09, "spin_in_s,_p_and_d": {"r²SCAN": "0.152 0.129 0.003", "LAK": "0.157 0.129 0.002", "HSE06": "0.156 0.130 0.006"}, "isotropic_coupling_MHz": {"r²SCAN": 2973, "LAK": 3102, "HSE06": 3014}, "principal_values_MHz": {"r²SCAN": [2892, 2894, 3132], "LAK": [3016, 3018, 3272], "HSE06": [2932, 2933, 3177]}}, {"nucleus": "¹⁷O of atom 116", "neighbours_(and_how_many_O_each_metal_has)": "Ga at 1.86 Å (3 O), Ga at 1.88 Å (4 O), Ga at 1.90 Å (5 O)", "from_the_defect_Å": 2.98, "in_the_perfect_film": "Ga at 1.84 Å (4 O), Ga at 1.88 Å (4 O), Ga at 1.90 Å (5 O)", "moved_from_there_Å": 0.04, "spin_in_s,_p_and_d": {"r²SCAN": "0.004 0.055 0.000", "LAK": "0.004 0.056 0.000", "HSE06": "0.005 0.053 0.000"}, "isotropic_coupling_MHz": {"r²SCAN": -39.3, "LAK": -40.6, "HSE06": -38.8}, "principal_values_MHz": {"r²SCAN": [-27.9, -28.1, -62.0], "LAK": [-29.5, -29.7, -62.5], "HSE06": [-27.6, -27.9, -60.9]}}, {"nucleus": "¹⁷O of atom 125", "neighbours_(and_how_many_O_each_metal_has)": "Ga at 1.88 Å (3 O), Ga at 1.90 Å (4 O), Ga at 1.92 Å (5 O)", "from_the_defect_Å": 2.95, "in_the_perfect_film": "Ga at 1.85 Å (4 O), Ga at 1.89 Å (4 O), Ga at 1.92 Å (5 O)", "moved_from_there_Å": 0.05, "spin_in_s,_p_and_d": {"r²SCAN": "0.005 0.045 0.000", "LAK": "0.005 0.048 0.000", "HSE06": "0.005 0.043 0.000"}, "isotropic_coupling_MHz": {"r²SCAN": -41.3, "LAK": -42.8, "HSE06": -40.4}, "principal_values_MHz": {"r²SCAN": [-31.9, -32.2, -60.0], "LAK": [-33.2, -33.6, -61.6], "HSE06": [-31.2, -31.6, -58.5]}}, {"nucleus": "⁶⁹Ga of atom 40", "neighbours": "O at 1.85, 1.92, 1.93, 1.95 and 1.97 Å; nearest metal Ga at 2.84 Å", "from_the_defect_Å": 5.08, "in_the_perfect_film": "O at 1.85, 1.92, 1.92, 1.94 and 1.98 Å; nearest metal Ga at 2.83 Å", "moved_from_there_Å": 0.03, "spin_in_s,_p_and_d": {"r²SCAN": "0.003 0.003 0.001", "LAK": "0.003 0.003 0.001", "HSE06": "0.003 0.003 0.001"}, "isotropic_coupling_MHz": {"r²SCAN": 65.4, "LAK": 59.6, "HSE06": 57.2}, "principal_values_MHz": {"r²SCAN": [62.7, 63.0, 70.3], "LAK": [56.9, 57.1, 64.9], "HSE06": [54.7, 54.9, 62.0]}}, {"nucleus": "⁶⁹Ga of atom 34", "neighbours": "O at 1.87, 1.88, 1.88, 1.99 and 2.07 Å; nearest metal Ga at 2.86 Å", "from_the_defect_Å": 2.16, "in_the_perfect_film": "O at 1.89, 1.91, 1.94, 2.00, 2.01 and 2.23 Å; nearest metal Ga at 2.89 Å", "moved_from_there_Å": 0.2, "spin_in_s,_p_and_d": {"r²SCAN": "0.002 0.001 0.003", "LAK": "0.001 0.000 0.003", "HSE06": "0.002 0.002 0.003"}, "isotropic_coupling_MHz": {"r²SCAN": 45.3, "LAK": 25.3, "HSE06": 37.6}, "principal_values_MHz": {"r²SCAN": [41.2, 42.4, 52.2], "LAK": [21.2, 22.4, 32.2], "HSE06": [33.2, 34.3, 45.2]}}, {"nucleus": "⁶⁹Ga of atom 71", "neighbours": "O at 1.84, 1.89, 1.90 and 1.90 Å; nearest metal Ga at 3.18 Å", "from_the_defect_Å": 4.49, "in_the_perfect_film": "O at 1.85, 1.88, 1.90 and 1.90 Å; nearest metal Ga at 3.16 Å", "moved_from_there_Å": 0.03, "spin_in_s,_p_and_d": {"r²SCAN": "0.002 0.001 0.001", "LAK": "0.002 0.002 0.001", "HSE06": "0.002 0.002 0.001"}, "isotropic_coupling_MHz": {"r²SCAN": 37.8, "LAK": 32.2, "HSE06": 30.7}, "principal_values_MHz": {"r²SCAN": [36.1, 36.7, 40.6], "LAK": [30.5, 31.0, 35.2], "HSE06": [29.1, 29.5, 33.5]}}], "ESR_pattern's_standard_deviation_mT": {"whole": {"r²SCAN": 118.9, "LAK": 124.0, "HSE06": 120.5}, "without_the_nucleus_that_adds_most": {"r²SCAN": 4.1, "LAK": 3.6, "HSE06": 3.5}}, "run_times": ["r²SCAN single point with spin, and hyperfine couplings, in VASP (179 atoms): 1,933 s on 16 vCPUs (AMD EPYC).", "LAK single point with spin, and hyperfine couplings, in VASP (179 atoms): 2,351 s on 16 vCPUs (AMD EPYC).", "HSE06 single point with spin, and hyperfine couplings, in VASP (179 atoms): 3,333 s on 32 vCPUs (AMD EPYC)."]}